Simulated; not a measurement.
{"formula": "Sr2MgBi2", "space_group": "Cmc2_1", "property": "band gap", "method": {"name": "HSE06, without phonons or spin–orbit coupling, but for the values that name the coupling", "program": "dft", "known_error": "In our tests on 56 compounds of Tl, Pb or Bi, HSE06 without spin–orbit coupling missed the measured gap by 0.5 eV on average, and was usually too wide."}, "notes": ["The change that spin–orbit coupling makes to the gap is from HSE06 made self-consistent with it.", "The gap with the coupling is the one to compare with measurement.", "In our tests on 16 gaps under 4 eV, HSE06 with the coupling was 0.2 eV narrower than measured on average, and it can be 1 eV narrower in an ionic crystal.", "The remaining notes are on the crystal's structure and ground state.", "The ground state's two gaps alone don't show whether spin–orbit coupling has inverted the bands."], "caution": "Some of these results are doubtful; see the notes after them.", "values": {"band_gap_eV": 1.01, "gap_type": "direct", "valence_top_at": "Γ", "conduction_bottom_at": "Γ", "least_direct_gap_eV": 1.01, "band_gap_with_spin_orbit_eV": 0.47, "least_direct_gap_with_spin_orbit_eV": 0.47}, "structure": {"cell": {"a": 4.862, "b": 18.159, "c": 7.985}, "sites": [["Sr", "4a", 0, 0.0268, 0], ["Sr", "4a", 0, 0.2021, 0.3256], ["Mg", "4a", 0, 0.4047, 0.158], ["Bi", "4a", 0, 0.1725, 0.7499], ["Bi", "4a", 0, 0.4345, 0.7861]], "relaxed_in": "r²SCAN+rVV10", "starting_structure": "a calculated one from the Open Quantum Materials Database"}, "ground_state": {"method": "r²SCAN+rVV10", "program": "dft", "energy_above_hull_meV_per_atom": 0, "band_gap_eV": 0.99, "band_gap_with_spin_orbit_eV": 0.51, "magnetic_order": "none"}, "notes_on_the_results": {"notes": ["In so narrow a gap the coupling may have inverted the bands, which this calculation doesn't check."]}, "run_times": {"this_property": ["HSE06 single point with band energies, 2 runs (10 atoms): 43 s (36 k-points, bands at 4 k-points) and 62 s (48 k-points, bands at 3 k-points) on 16 vCPUs (AMD EPYC).", "HSE06+SOC single point with band energies (10 atoms, 36 k-points, bands at 1 k-point): 3.2 min on 32 vCPUs (AMD EPYC).", "Together these used 2.2 vCPU-hours."]}}